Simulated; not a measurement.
{"formula": "Sc2ZnSn2", "space_group": "P4/mbm", "property": "Mössbauer parameters", "of": {"nucleus": "119Sn"}, "method": {"name": "r²SCAN", "program": "dft", "known_error": "In our tests its isomer shifts missed 27 measured ones by 0.12 mm/s on average, and its splittings were typically a quarter off, and too large for tin(II)."}, "notes": ["The parameters are for atoms at rest. Velocities are for the γ ray of 23.87 keV. The splitting has the sign of eQVzz, for the excited level's tabulated quadrupole moment Q of −132 mb (Stone, IAEA, INDC(NDS)-0833, 2021).", "The isomer shift is against CaSnO₃ or SnO₂, from the density at the nucleus by a straight line that is fitted to the measured shifts of 27 sites. How well it ranks similar crystals hasn't been tested.", "Spin–orbit coupling is left out, which can move the gradients at and beside Sn. In our tests it moved some heavy elements' by next to nothing, and Bi's in Bi₂Se₃ by over half."], "values": {"sites": {"Sn": {"isomer_shift_mm_per_s": 1.86, "quadrupole_splitting_mm_per_s": 1.43, "Vzz_1e21_V_per_m2": -16.9, "asymmetry": 0.33, "Vzz_axis": "along c"}}}, "structure": {"cell": {"a": 7.135, "c": 4.321}, "sites": [["Sc", "4g", 0.1697, 0.6697, 0], ["Zn", "2b", 0, 0, 0.5], ["Sn", "4h", 0.3608, 0.8608, 0.5]], "relaxed_in": "r²SCAN", "starting_structure": "a calculated one from the Alexandria database"}, "ground_state": {"method": "r²SCAN", "program": "dft", "energy_above_hull_meV_per_atom": 129, "magnetic_order": "none"}, "notes_on_the_results": {"notes": ["By Löwdin's projections, Sn's valence shell holds 1.45 s and 3.40 p electrons, of which the p orbital along the axis of Vzz holds 1.27 electrons, and the two across it 1.07 each on average. These counts move charge from anions to cations, so they compare only between sites with like neighbours, and to about 0.03 electron. In our tests such counts followed large changes of a gradient, but not always those of about 10%. In a few test crystals an s electron was worth about +3.6 mm/s of shift, and a p electron −0.4."]}, "run_times": {"this_property": ["r²SCAN single point with electric field gradients, 2 runs (10 atoms): 10 s (882 k-points) and 14 s (1,664 k-points) on 16 vCPUs (Intel Xeon).", "r²SCAN single point (10 atoms, 400 k-points): 35 s on 4 vCPUs (Intel Xeon).", "Together these used 8.7 vCPU-minutes."]}}